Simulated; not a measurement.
{"formula": "C10H11N3O", "space_group": "Cc", "property": "refractive index and optical absorption", "method": {"name": "r²SCAN+rVV10 by independent particles, moved to HSE06's gap, without excitons, local fields, phonons or spin–orbit coupling", "program": "dft", "known_error": "In our tests on three crystals of molecules or rare-gas atoms the refractive index was 6 to 9% too high, partly because their relaxed cells are denser than the measured ones."}, "notes": ["Local fields, which are strong in a molecule or a molecular ion, would lower the index most along its bonds, and can halve the birefringence, though they hardly changed a carbonate's.", "The onsets rest on HSE06's gap, which is too narrow in such crystals, and leave out excitons, which lower a real edge and so take back much of that error, or reverse it. In our two tests, that gap lay 0.3 and 0.4 eV above the measured edge of absorption.", "The remaining notes are on the crystal's structure and ground state.", "In a crystal of molecules, the gap in r²SCAN+rVV10 was typically 35 to 45% narrower than by G₀W₀ in our tests."], "caution": "The crystal's structure or ground state is in some doubt; see the notes after the results.", "values": {"refractive_index_at_long_wavelengths": 1.83, "electronic_permittivity": 3.4, "refractive_index_at_589_nm": 1.92, "refractive_index_at_589_nm_by_polarisation": {"at 20° from a": 1.59, "along b": 1.79, "at 40° from c": 2.38}, "birefringence_at_long_wavelengths": 0.609, "birefringence_at_589_nm": 0.793, "abbe_number": 10, "onset_of_direct_absorption_at_1_per_μm_eV": 3.37, "onset_above_band_gap_eV": 0.0, "onset_of_direct_absorption_at_10_per_μm_eV": 3.44, "direct_absorption_at_589_nm_per_μm": 0, "efficiency_of_an_ideal_solar_cell_0.5_μm_thick_by_direct_absorption_percent": 1.8}, "structure": {"cell": {"a": 8.799, "b": 12.635, "c": 8.866, "beta": 109.35}, "sites": [["C", "4a", 0, 0.0027, 0], ["C", "4a", 0.0105, 0.4071, 0.3796], ["C", "4a", 0.0986, 0.3822, 0.531], ["C", "4a", 0.1037, 0.0965, 0.067], ["C", "4a", 0.1395, 0.1736, 0.9715], ["C", "4a", 0.1714, 0.106, 0.2323], ["C", "4a", 0.2005, 0.4602, 0.6328], ["C", "4a", 0.2361, 0.2583, 0.0454], ["C", "4a", 0.262, 0.1951, 0.2948], ["C", "4a", 0.4115, 0.1675, 0.7577], ["H", "4a", 0.0157, 0.4884, 0.3408], ["H", "4a", 0.0986, 0.3023, 0.5766], ["H", "4a", 0.0957, 0.1681, 0.8423], ["H", "4a", 0.1503, 0.0456, 0.3094], ["H", "4a", 0.1988, 0.4605, 0.083], ["H", "4a", 0.2701, 0.3184, 0.9749], ["H", "4a", 0.31, 0.2074, 0.4231], ["H", "4a", 0.2888, 0.1374, 0.7017], ["H", "4a", 0.3731, 0.4062, 0.3005], ["H", "4a", 0.4069, 0.2464, 0.8059], ["H", "4a", 0.4637, 0.1746, 0.6615], ["O", "4a", 0.0167, 0.0815, 0.5733], ["N", "4a", 0.2934, 0.2709, 0.2041], ["N", "4a", 0.2951, 0.4378, 0.7751], ["N", "4a", 0.3895, 0.4806, 0.3534]], "relaxed_in": "r²SCAN+rVV10", "starting_structure": "a measured one from the Crystallography Open Database"}, "ground_state": {"method": "r²SCAN+rVV10", "program": "dft", "energy_above_hull_meV_per_atom": 244, "magnetic_order": "none"}, "notes_on_the_results": {"notes": ["Every transition is moved up by 0.79 eV, which makes the least direct gap 3.37 eV, as in HSE06. That is also its band gap.", "The transition across r²SCAN+rVV10's least direct gap, at Γ, is allowed: its Kane energy 2|p|²/m is 1.28 eV, as a mean over polarisations.", "Some polarisation reaches 1 per μm at 3.37 eV, and at 3.64 eV all of them do, a spread of 0.27 eV. The first polarisation lies at 41° from c and the last at 25° from a, 86° apart.", "Up to 10 eV, the mean ε₂, smoothed by 0.1 eV, has 8 peaks, of which the lowest in energy and the most prominent are 6.2 at 3.7 eV, 3.7 at 4.5 eV, 3.1 at 5.9 eV and 3.0 at 6.3 eV.", "The mean indices, the absorption, its onsets and the efficiency are from n and k averaged over the three principal polarisations, whose permittivities are the eigenvalues of the complex tensor. The electronic permittivity is the mean of those eigenvalues in the static limit, and so needn't be the mean index squared.", "At photon energies where a polarisation has a negative ε₁ and an ε₂ under 0.05, it reflects light and hardly absorbs it, so its k counts as zero in the absorption, the onsets and the efficiency.", "The remaining notes are on the crystal's structure and ground state.", "Its volume ends 9% smaller and its cell's a ends 8% shorter than in the measured structure from which it began. The calculation leaves out thermal and zero-point expansion."]}, "run_times": {"this_property": ["HSE06 single point with band energies (50 atoms, 3×3×3 k-mesh, bands at 5 k-points): 56 s on 16 vCPUs (AMD EPYC).", "r²SCAN+rVV10 single point with independent-particle optics (50 atoms, 45 k-points, 188 bands, k·p interpolation between the k-points): 40 s on 16 vCPUs (AMD EPYC).", "r²SCAN+rVV10 single point with independent-particle optics (50 atoms, 45 k-points, 1 k-point for the optics, 69 empty bands): 28 s on 16 vCPUs (AMD EPYC).", "Together these used 33 vCPU-minutes."]}}